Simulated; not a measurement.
{"formula": "Na3WN3", "space_group": "Cc", "property": "electric field gradients and quadrupole couplings", "method": {"name": "r²SCAN", "program": "dft", "known_error": "In our tests on 74 crystals, 83 quadrupole couplings of various elements lay typically 10% from the measured ones, and within 25% four times in five, though small ones can be far off."}, "notes": ["The gradients are for atoms at rest. Vzz is the tensor's principal value of largest size. A coupling is the size of eQVzz/h, for the isotope's tabulated quadrupole moment Q (Stone, IAEA, INDC(NDS)-0833, 2021). A site's number counts its element's sites in the structure's order.", "Spin–orbit coupling is left out, which can move the gradients at and beside W. In our tests it moved some heavy elements' by next to nothing, and Bi's in Bi₂Se₃ by over half.", "We haven't compared a gradient at W1 and W2 with measurement, so the known error doesn't cover it.", "The remaining notes are on the crystal's structure and ground state.", "The gap in r²SCAN is typically 20 to 30% too narrow, by our tests."], "caution": "Some of these results are doubtful; see the notes after them.", "values": {"sites": {"Na1": {"Vzz_1e21_V_per_m2": -1.22, "asymmetry": 0.82, "Vzz_axis": "at 13° to its shortest bond (to N)", "isotope": "23Na", "quadrupole_coupling_size_MHz": 3.08, "highest_NQR_line_MHz": 1.7}, "Na2": {"Vzz_1e21_V_per_m2": -1.34, "asymmetry": 0.15, "Vzz_axis": "at 30° to its shortest bond (to N)", "isotope": "23Na", "quadrupole_coupling_size_MHz": 3.37, "highest_NQR_line_MHz": 1.69}, "Na3": {"Vzz_1e21_V_per_m2": 1.51, "asymmetry": 0.17, "Vzz_axis": "at 68° to its shortest bond (to N)", "isotope": "23Na", "quadrupole_coupling_size_MHz": 3.8, "highest_NQR_line_MHz": 1.91}, "Na4": {"Vzz_1e21_V_per_m2": 1.65, "asymmetry": 0.86, "Vzz_axis": "at 85° to its shortest bond (to N)", "isotope": "23Na", "quadrupole_coupling_size_MHz": 4.16, "highest_NQR_line_MHz": 2.32}, "Na5": {"Vzz_1e21_V_per_m2": 0.69, "asymmetry": 0.48, "Vzz_axis": "at 82° to its shortest bond (to N)", "isotope": "23Na", "quadrupole_coupling_size_MHz": 1.73, "highest_NQR_line_MHz": 0.899}, "Na6": {"Vzz_1e21_V_per_m2": -1.11, "asymmetry": 0.75, "Vzz_axis": "at 23° to its shortest bond (to N)", "isotope": "23Na", "quadrupole_coupling_size_MHz": 2.78, "highest_NQR_line_MHz": 1.52}, "W1": {"Vzz_1e21_V_per_m2": 11.0, "asymmetry": 0.26}, "W2": {"Vzz_1e21_V_per_m2": 9.36, "asymmetry": 0.65}, "N1": {"Vzz_1e21_V_per_m2": -2.71, "asymmetry": 0.71, "isotope": "14N", "quadrupole_coupling_size_MHz": 1.34, "highest_NQR_line_MHz": 1.24}, "N2": {"Vzz_1e21_V_per_m2": -2.67, "asymmetry": 0.88, "isotope": "14N", "quadrupole_coupling_size_MHz": 1.32, "highest_NQR_line_MHz": 1.28}, "N3": {"Vzz_1e21_V_per_m2": 1.34, "asymmetry": 0.71, "isotope": "14N", "quadrupole_coupling_size_MHz": 0.663, "highest_NQR_line_MHz": 0.615}, "N4": {"Vzz_1e21_V_per_m2": -2.87, "asymmetry": 0.82, "isotope": "14N", "quadrupole_coupling_size_MHz": 1.42, "highest_NQR_line_MHz": 1.35}, "N5": {"Vzz_1e21_V_per_m2": -2.86, "asymmetry": 0.93, "isotope": "14N", "quadrupole_coupling_size_MHz": 1.41, "highest_NQR_line_MHz": 1.39}, "N6": {"Vzz_1e21_V_per_m2": 1.66, "asymmetry": 0.42, "isotope": "14N", "quadrupole_coupling_size_MHz": 0.82, "highest_NQR_line_MHz": 0.701}}}, "structure": {"cell": {"a": 13.655, "b": 11.001, "c": 6.361, "beta": 117.06}, "sites": [["Na", "4a", 0, 0.0219, 0], ["Na", "4a", 0.0185, 0.4859, 0.4373], ["Na", "4a", 0.1322, 0.2894, 0.8983], ["Na", "4a", 0.2524, 0.0359, 0.9682], ["Na", "4a", 0.2607, 0.4822, 0.6758], ["Na", "4a", 0.3719, 0.2354, 0.3972], ["W", "4a", 0.1368, 0.2375, 0.3721], ["W", "4a", 0.3891, 0.2598, 0.9407], ["N", "4a", 0.1416, 0.392, 0.2753], ["N", "4a", 0.1748, 0.1337, 0.1984], ["N", "4a", 0.2423, 0.2225, 0.6985], ["N", "4a", 0.3806, 0.3892, 0.1085], ["N", "4a", 0.4372, 0.1301, 0.138], ["N", "4a", 0.4879, 0.3026, 0.8121]], "relaxed_in": "r²SCAN", "starting_structure": "a measured one from the Crystallography Open Database"}, "ground_state": {"method": "r²SCAN", "program": "dft", "energy_above_hull_meV_per_atom": 0, "magnetic_order": "none"}, "notes_on_the_results": {"notes": ["Where the asymmetry is near 1, Vzz's sign and axis say little."]}, "run_times": {"this_property": ["r²SCAN single point with electric field gradients (28 atoms, 96 k-points): 21 s on 16 vCPUs (AMD EPYC)."]}}